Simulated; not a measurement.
{"formula": "FeP2", "space_group": "Pnnm", "property": "electric field gradients and quadrupole couplings", "method": {"name": "r²SCAN", "program": "dft", "known_error": "In our tests on 74 crystals, 83 quadrupole couplings of various elements lay typically 10% from the measured ones, and within 25% four times in five, though small ones can be far off."}, "notes": ["The gradients are for atoms at rest. Vzz is the tensor's principal value of largest size."], "caution": "Some of these results are doubtful; see the notes after them.", "structure": {"cell": {"a": 4.928, "b": 5.633, "c": 2.718}, "sites": [["Fe", "2a", 0, 0, 0], ["P", "4g", 0.1713, 0.3692, 0]], "relaxed_in": "r²SCAN", "starting_structure": "a calculated one from the Materials Project"}, "values": {"sites": {"Fe": {"Vzz_1e21_V_per_m2": -10.9, "asymmetry": 0.92, "Vzz_axis": "towards a neighbouring P"}, "P": {"Vzz_1e21_V_per_m2": -8.17, "asymmetry": 0.7}}}, "ground_state": {"method": "r²SCAN", "program": "dft", "energy_above_hull_meV_per_atom": 0, "magnetic_order": "none"}, "notes_on_the_results": {"notes": ["By Löwdin's projections, Fe's d orbitals hold 7.07 electrons, and dxy + dx²−y² − (dxz + dyz)/2 − dz² is −0.32, with z along the axis of Vzz. These counts move charge from anions to cations, so they compare only between sites with like neighbours, and to about 0.03 electron. A positive imbalance makes Vzz more positive, but uneven p orbitals, which aren't counted, often outweigh it.", "Where the asymmetry is near 1, Vzz's sign and axis say little.", "The remaining notes are on the crystal's structure and ground state.", "At its size, the gap in r²SCAN is typically 20 to 40% too narrow, by our tests, and can be under half the real one."]}, "run_times": {"this_property": ["r²SCAN single point with electric field gradients (6 atoms, 500 k-points): 9 s on 4 vCPUs (Intel Xeon).", "r²SCAN single point (6 atoms, 500 k-points): 8 s on 4 vCPUs (Intel Xeon).", "Together these used 68 vCPU-seconds."]}}